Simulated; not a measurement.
{"step": "Si–H → bare Si + H in a nearby bond, in a cell of charge +1", "site": "a dangling bond on Si, backed by three Si (a centre of the Pb family)", "place": "0.9 Å into the Si₀.₇₅Ge₀.₂₅ from interface 1, strained Si₀.₇₅Ge₀.₂₅(110) under SiO₂", "stack": "SiO₂ on strained Si₀.₇₅Ge₀.₂₅(110)", "series": ["H that leaves one passivated site, to end in a nearby bond (at H121, a dangling bond on Si, backed by three Si (a centre of the Pb family)) in a stack of SiO₂ on strained Si₀.₇₅Ge₀.₂₅(110), by the charge", "the step X–H → bare X + H in a nearby bond, in a cell of charge +1 (X is the site's own atom), at the dangling bonds in a stack of SiO₂ on strained Si₀.₇₅Ge₀.₂₅(110)"], "model": "The clean cell has 231 atoms and is 10.9 × 11.5 Å in the plane. It repeats 19 Å of Si₀.₇₅Ge₀.₂₅ and 12 Å of amorphous SiO₂, with no vacuum. In the plane the Si₀.₇₅Ge₀.₂₅ has r²SCAN's lattice constant of Si (a = 5.444 Å). The alloy has its share of Ge in each plane, at random, but its atoms that bond to the film's anions are all Si, and so are those that bear H. Its band edges are those of a 16-atom cell, which in r²SCAN lay within 0.06 eV (about 10% of the gap) of the mean of six random 64-atom ones. The film is one small, fully bonded network of about 2.3 g/cm³, which stands in for the glass. The channel's atoms with one, two and three bonds to O number 10, 1 and 0 at interface 1, and 10, 0 and 0 at interface 2. The cell has the bonds of a model of SiO₂ on Si(110). That is one of 48 networks that were annealed by switching bonds under a model of springs, with six H atoms on chosen sorts of site. The learned potential PET-MAD relaxed the lowest, and r²SCAN chose among eight for a low energy, a clean gap, a small field in the channel and a usual density. The cell was aged until 47 anneals and pushes with PET-MAD proposed nothing that r²SCAN put 0.01 eV lower. r²SCAN then relaxed its atoms and its period. A real interface has many local structures, and this is only one.", "method": "Plane-wave PAW DFT in our DFT code, with waves that fade out about a cutoff of 510 eV and end at 561, the one k-point (¼, ¼, ¼) and 0.01 eV of Gaussian smearing. A model of springs sketched routes for this step, with its possible partners and the sides from which they meet. A learned potential followed those, and proposed 4 routes. The meta-GGA r²SCAN took a single point at each one's top, and relaxed the ends of each, with all atoms free in a fixed lattice. It ran a climbing-image nudged elastic band of five inner images on 3 of them, and the one with about the lowest top is given, with a preference for the named bonds and for low ends. The screened hybrid HSE06 then relaxed that route's ends and band again. The values in the double range-separated hybrid HISS are single points on HSE06's structures. A charge's periodic images are removed by this study's own solution of Komsa and Pasquarello's model for layered dielectrics. A band edge is the bulk's in the same functional, lined up by the potential in its layer. Every functional's start, top and end were solved with a search for lower electronic states. This is one step at one site of one model, and another mechanism can be lower. The energies have no vibrations, tunnelling or temperature.", "known_errors": "Against 10 measured activation energies of H₂'s reaction with dangling bonds and of the H's loss, with zero-point terms, HSE06 was 0.35 eV off on average (16% of their size). That missed our marks, but beat predicting no change between like cases. The others' mean misses were: HISS 0.36 eV (17%), r²SCAN 0.39 eV (18%). At the Si and Ge of a channel, its barriers counted from H₂ in the gas were on average 0.33 eV too low (21%), and its energies to free an H atom 0.48 eV too high (18%). Some of the measured barriers count from H₂ dissolved in the oxide, which could move that first error by 0.1 eV (6%) either way. Those are all in Si, SiGe, SiC or SiO₂, and no other material's, passivant's or step's energy was checked. In 162 cases drawn at random, a wider search from another seed found a top over 0.1 eV lower in r²SCAN for 11, by up to 1.05 eV (65% of its barrier). In 124 cases, VASP's r²SCAN barrier on the same structures differed by 0.01 eV on average (0.9%).", "notes": ["In HSE06, HISS and r²SCAN the start has a hole in the stack's own bands, or on atoms further from the site. Its energy then may depend on this thin cell, so no barrier or reaction energy uses it."], "conventions": "The reaction energy is the end's less the start's. Each is this route's own local minimum, with the reactants or the products side by side, and their lowest form can lie well under it. Atoms keep their numbers in the clean stack, but for added ones and the site's own H, which follow those, and z runs across the layers. Each near atom is given in one periodic image, so a bond may cross the cell's edge. An IAO charge is an atom's charge in our DFT code's intrinsic atomic orbitals. This thin cell's gap is wider than the bulk's, so it can hold a carrier on atoms that it would leave in a thick layer.", "bonds_in_HSE06": {"broken": ["Si110–H232", "Si114–Si120"], "formed": ["Si114–H232", "Si120–H232"]}, "reverse_barrier_eV": {"HSE06": 0.73, "HISS": 0.89, "r²SCAN": 0.69}, "eV over the neutral passivated site alone and a hole at the valence edge of Si₀.₇₅Ge₀.₂₅": {"top": {"HSE06": 2.73, "HISS": 2.78, "r²SCAN": 2.77}, "end": {"HSE06": 1.99, "HISS": 1.89, "r²SCAN": 2.08}}, "paths": {"HSE06": {"distance_along_it_angstrom": [0.0, 0.83, 1.76, 2.53, 3.17, 3.92, 4.51], "uncorrected_energy_eV": [0.0, 0.27, 1.54, 2.33, 1.84, 1.63, 1.59], "lengths_angstrom": {"Si110–H232": [1.49, 1.48, 1.52, 2.0, 2.55, 2.98, 3.25], "Si114–Si120": [2.35, 2.35, 2.37, 2.54, 2.91, 3.15, 3.09], "Si114–H232": [4.08, 3.42, 2.67, 1.99, 1.62, 1.58, 1.59], "Si120–H232": [3.18, 2.78, 1.95, 1.58, 1.58, 1.58, 1.59]}}, "r²SCAN": {"distance_along_it_angstrom": [0.0, 0.81, 1.7, 2.5, 3.11, 3.84, 4.47], "uncorrected_energy_eV": [0.0, 0.24, 1.33, 2.35, 1.93, 1.7, 1.66], "lengths_angstrom": {"Si110–H232": [1.49, 1.49, 1.52, 2.02, 2.55, 2.95, 3.24], "Si114–Si120": [2.35, 2.35, 2.39, 2.54, 2.9, 3.16, 3.11], "Si114–H232": [4.1, 3.46, 2.65, 1.97, 1.63, 1.58, 1.59], "Si120–H232": [3.19, 2.83, 2.09, 1.58, 1.59, 1.59, 1.6]}}}, "hydrogen's_vibrations_in_r²SCAN": {"moving_atoms_with_all_others_held": ["H232"], "harmonic_modes_per_cm": {"start": [590, 618, 2123], "top": ["775i", 682, 1650], "end": [578, 737, 2048]}, "zero_point_energy_to_add_eV": {"barrier": {"H": -0.062, "D": -0.044}, "reverse_barrier": {"H": -0.064, "D": -0.045}, "reaction_energy": {"H": 0.002, "D": 0.001}}}, "rates": {"about": "Estimates as (kT/h) exp(−barrier/kT), with any zero-point term above, and with no entropy or tunnelling. They are for atoms that already lie as at that end, so the supply of a reactant isn't in them. A barrier under 0.15 eV has none, nor has a path with no top between its ends, or an end that is held or that lies over a dip. The isotope ratio is from the harmonic partition functions of the modes above. An error of 0.1 eV is a factor of 18 at 125 °C, and of 6 at 400 °C.", "reverse at 125 °C": {"log10_per_second": {"HSE06": 4.5, "HISS": 2.5, "r²SCAN": 5.0}, "spread_in_decades": 2.5, "rate_over_that_with_D_for_every_moving_H": 1.9}, "reverse at 400 °C": {"log10_per_second": {"HSE06": 8.2, "HISS": 7.0, "r²SCAN": 8.5}, "spread_in_decades": 1.5, "rate_over_that_with_D_for_every_moving_H": 1.6}}, "electrons_in_HSE06": {"gap of Si₀.₇₅Ge₀.₂₅, eV": 0.9, "start": {"iao_charges": {"H232": -0.06, "Si110": 0.03, "Si114": 0.52, "Si120": 0.55}, "hirshfeld_spins": {"Ge41": 0.02, "Ge37": 0.02, "Si42": 0.01, "Si43": 0.01}}, "top": {"iao_charges": {"H232": 0.03, "Si110": -0.06, "Si114": 0.57, "Si120": 0.66}, "hirshfeld_spins": {"Si110": 0.52}, "localised orbitals over the valence edge of Si₀.₇₅Ge₀.₂₅": [{"eV": 0.25, "spin": "down", "filling": 0.0, "largest_shares": {"Si110": 0.31, "H232": 0.08, "Si98": 0.08, "Si120": 0.08}}]}, "end": {"iao_charges": {"H232": -0.17, "Si110": -0.09, "Si114": 0.77, "Si120": 0.8}, "hirshfeld_spins": {"Si110": 0.54}, "localised orbitals over the valence edge of Si₀.₇₅Ge₀.₂₅": [{"eV": 0.24, "spin": "down", "filling": 0.0, "largest_shares": {"Si110": 0.42, "Si120": 0.07}}]}}, "ends_in_HSE06": {"start": [{"atom": "H232", "bonds_angstrom": {"Si110": 1.491}}, {"atom": "Si110", "bonds_angstrom": {"H232": 1.491, "Si120": 2.339, "Si111": 2.35, "Si99": 2.362}, "bond_angles_degrees": [107.1, 108.6, 109.5, 110.3, 110.5, 110.7]}, {"atom": "Si114", "bonds_angstrom": {"O226": 1.639, "Si116": 2.328, "Si103": 2.34, "Si120": 2.35}, "bond_angles_degrees": [104.5, 109.0, 110.0, 110.7, 111.2, 111.4]}, {"atom": "Si120", "bonds_angstrom": {"O179": 1.649, "Si110": 2.339, "Si114": 2.35, "Si98": 2.357}, "bond_angles_degrees": [107.4, 108.5, 108.9, 109.3, 110.8, 111.7]}], "end": [{"atom": "H232", "bonds_angstrom": {"Si114": 1.589, "Si120": 1.593}, "bond_angles_degrees": [152.8]}, {"atom": "Si110", "bonds_angstrom": {"Si120": 2.289, "Si111": 2.344, "Si99": 2.345}, "bond_angles_degrees": [99.3, 110.0, 111.8]}, {"atom": "Si114", "bonds_angstrom": {"H232": 1.589, "O226": 1.605, "Si103": 2.306, "Si116": 2.315}, "bond_angles_degrees": [91.6, 103.5, 103.9, 111.3, 119.6, 120.5]}, {"atom": "Si120", "bonds_angstrom": {"H232": 1.593, "O179": 1.619, "Si110": 2.289, "Si98": 2.334}, "bond_angles_degrees": [91.8, 100.8, 112.4, 114.2, 115.9, 117.9]}]}, "near_atoms_in_HSE06_angstrom": {"start": {"H232": [-0.83, -1.9, 0.9], "Si120": [1.42, 0.04, -0.24], "Si114": [0.01, 1.92, -0.27], "Si110": [0.09, -1.89, -0.27], "O226": [-0.92, 1.91, 1.08], "O179": [2.37, 0.03, 1.11], "O186": [-2.98, 0.28, 1.01], "Si157": [-2.11, 1.27, 1.96], "Si99": [-1.24, -1.9, -2.21], "Si103": [-1.3, 1.97, -2.2], "O182": [-1.52, 0.45, 3.2], "Si98": [2.72, 0.03, -2.21], "Si116": [1.26, 3.88, -0.1], "Si111": [1.43, -3.82, -0.26], "Si137": [3.94, 0.06, 1.46], "O176": [2.06, 3.62, 1.33], "O223": [-0.94, -1.96, 4.11], "O170": [2.41, -3.88, 1.05], "O205": [4.57, 1.43, 0.87], "O161": [4.61, -1.31, 0.91], "Ge101": [4.18, -1.87, -2.2], "Ge106": [4.05, 1.99, -2.28], "Ge105": [-2.72, 3.91, -2.1], "Si108": [2.66, 3.96, -2.08], "O197": [-3.16, -4.02, 1.15], "O227": [-0.9, -5.33, 1.28], "Si115": [-0.03, -5.64, -0.09], "O222": [-2.06, -4.14, 3.48], "Si154": [-2.25, -4.96, 2.11]}, "top, those over 0.1 Å from the start": {"H232": [0.0, 0.0, 0.0], "Si120": [1.55, -0.02, -0.31], "Si110": [0.13, -1.96, -0.39], "Si98": [2.77, 0.05, -2.33]}, "end, those over 0.1 Å from the start": {"H232": [0.99, 1.19, -0.46], "Si120": [1.62, -0.26, -0.31], "Si114": [-0.2, 2.24, -0.32], "O179": [2.43, -0.09, 1.09], "Si103": [-1.38, 1.99, -2.29], "Si98": [2.82, -0.02, -2.29], "Si116": [1.28, 4.0, -0.09]}}, "other_routes_in_r²SCAN": ["Its top lies 0.01 eV over the given one's.", "Its top lies 0.09 eV over the given one's."], "run_times": ["r²SCAN relaxation in our DFT code (231 atoms): 51 s on 16 vCPUs (AMD EPYC).", "r²SCAN single point with a search for lower states in our DFT code, 4 runs (231 atoms): 155 to 503 s each on 16 vCPUs (AMD EPYC, Intel Xeon).", "sketches of the reaction's routes from a model of springs: 5 s on 2 vCPUs (AMD EPYC).", "searches for saddles and their ends with a learned potential, and not DFT (231 atoms): 15 s on one shared H100.", "r²SCAN single point in our DFT code, 4 runs (231 atoms): 100 to 148 s each on 16 vCPUs (Intel Xeon).", "r²SCAN relaxation of a reaction's end in our DFT code, 8 runs (231 atoms): 150 to 517 s each on 16 vCPUs (AMD EPYC, AMD EPYC 9755, Intel Xeon).", "r²SCAN elastic band in our DFT code, 3 runs (231 atoms): 778 to 1,012 s each on 32 vCPUs (AMD EPYC).", "HSE06 relaxation in our DFT code (231 atoms): 279 s on 16 vCPUs (AMD EPYC).", "HSE06 single point with a search for lower states in our DFT code (231 atoms): 31 s on one H200.", "HSE06 relaxation of a reaction's end in our DFT code, 2 runs (231 atoms): 535 to 633 s each on 16 vCPUs (AMD EPYC, Intel Xeon).", "HSE06 elastic band in our DFT code (231 atoms): 5,852 s on 32 vCPUs (AMD EPYC).", "HSE06 single point with a search for lower states in our DFT code, 3 runs (231 atoms): 672 to 1,173 s each on 32 vCPUs (AMD EPYC, Intel Xeon).", "HISS single point with a search for lower states in our DFT code, 3 runs (231 atoms): 673 to 1,679 s each on 32 vCPUs (AMD EPYC, Intel Xeon).", "HISS single point with a search for lower states in our DFT code (231 atoms): 48 s on one H200.", "r²SCAN displacements of hydrogen in our DFT code, 3 runs (231 atoms): 259 to 588 s each on 16 vCPUs (AMD EPYC, Intel Xeon)."]}